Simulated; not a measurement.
{"formula": "EuY3V4O16", "space_group": "C222", "property": "Mössbauer parameters", "of": {"nucleus": "151Eu"}, "method": {"name": "r²SCAN", "program": "dft", "known_error": "In our tests its isomer shifts missed 26 measured ones by 1.3 mm/s on average, of a range of 14."}, "notes": ["The parameters are for atoms at rest. Velocities are for the γ ray of 21.54 keV. The coupling is eQVzz, for the ground level's tabulated quadrupole moment Q of +903 mb (Stone, IAEA, INDC(NDS)-0833, 2021).", "The isomer shift is against EuF₃, from the density at the nucleus by a straight line that is fitted to the measured shifts of 26 sites. It spreads the shifts of Eu(II) about half as widely again as they are measured. For Eu(III) it has held only in oxides and a fluoride. Beside Cl and Br, r²SCAN left that ion partly divalent, and its shift 4 mm/s too low. We haven't compared this nucleus's calculated couplings with measured ones.", "Spin–orbit coupling is left out, which can move the gradients at and beside Eu. In our tests it moved some heavy elements' by next to nothing, and Bi's in Bi₂Se₃ by over half.", "The gradients are those of the magnetic state, whose order, uneven filling of the orbitals or slight distortion can give a site a gradient or an asymmetry that the structure's symmetry forbids.", "The line was fitted to shifts from −13.6 to +0.8 mm/s, so one outside that range may be further off.", "The remaining notes are on the crystal's structure and ground state.", "r²SCAN puts Eu's filled 4f levels too high, which narrows the gap of a compound of divalent Eu or closes it, and its volume can be 5% too small. It also binds trivalent Eu too weakly, by about 0.6 eV for each Eu atom beyond its usual error, in our test against measurement.", "Beside the open 4f shell of trivalent Ce, Eu or Yb, the gap in r²SCAN usually opens at the 4f levels, and was 4 to 8 times too narrow in our tests on five oxides.", "r²SCAN can choose the wrong magnetic order, or give one to a crystal that really has none."], "caution": "The crystal's structure or ground state is in some doubt; see the notes after the results.", "values": {"sites": {"Eu": {"isomer_shift_mm_per_s": 1.8, "quadrupole_coupling_mm_per_s": null}}}, "structure": {"cell": {"a": 6.303, "b": 10.108, "c": 10.137}, "sites": [["Eu", "2a", 0, 0, 0], ["Y", "2c", 0.5, 0, 0.5], ["Y", "4k", 0.25, 0.25, 0.2516], ["V", "2b", 0, 0.5, 0], ["V", "2d", 0, 0, 0.5], ["V", "4k", 0.25, 0.25, 0.7468], ["O", "8l", 0.0752, 0.1593, 0.838], ["O", "8l", 0.0766, 0.3424, 0.656], ["O", "8l", 0.1707, 0.4069, 0.092], ["O", "8l", 0.1731, 0.0919, 0.4083]], "relaxed_in": "r²SCAN", "starting_structure": "a guess, made by putting other elements into another crystal's structure, and relaxing or resizing it with learned potentials"}, "ground_state": {"method": "r²SCAN", "program": "dft", "energy_above_hull_meV_per_atom": 1, "magnetic_order": "ferromagnetic", "kind_of_order_is_decided_in_this_method": false}, "notes_on_the_results": {"notes": ["At Eu the calculation gives a quadrupole coupling eQVzz of +8.65 mm/s, from Vzz = +6.88 along a and η = 0.18, with Vzz in 10²¹ V/m².", "No quadrupole coupling is given as a value, since the f shell isn't half full, and this calculation can't be relied on for which of its orbitals are filled.", "No hyperfine field is given, since in our tests at Eu and Gd its contact part was 3 to 8 times the whole measured field.", "The remaining notes are on the crystal's structure and ground state.", "Its Eu has a moment of about 6 μB, which marks it as trivalent, or nearly so. The real trivalent ion has no moment in its ground state, since its orbital moment, which is left out here, cancels its spin. r²SCAN also puts its one empty majority-spin 4f level at or just above the Fermi level, which closes any real gap or makes it far too narrow.", "The magnetic order is undecided, since the lowest states are too close to rank with confidence.", "The gap depends on the order: in r²SCAN and on the same k-points, another state, with opposed spins and no net moment, has a gap that is 0.06 eV wider."]}, "run_times": {"this_property": ["r²SCAN single point with electric field gradients (24 atoms, 144 k-points, spin-polarised): 2.3 min on 16 vCPUs (Intel Xeon)."]}}